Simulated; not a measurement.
{"formula": "Ag3PdF6", "space_group": "P2_1/c", "property": "phonon spectrum", "method": {"name": "harmonic phonons by finite displacements in r²SCAN", "program": "The DFT code for the forces and phonopy 4.13 for the interpolation, with our own scripts for the force constants and sums", "known_error": "In our tests of r²SCAN on magnetic insulators, mostly with a U, the highest optical frequency at Γ, without any longitudinal shift, was typically 1% from the measured one and at worst 35% (17 crystals), and the entropy, which lacks the spins' part, up to 22% too low (4)."}, "notes": ["The force constants are from frozen waves at 8 distinct wavevectors, on a superlattice that is at least 11 Å across.", "The LO–TO splitting is from Born charges and ε∞ found by perturbation theory with PBEsol+U, on the crystal as relaxed in PBEsol+U, with a U of 3.5 eV on Pd, so the longitudinal modes and the highest frequency are less sure than the rest.", "The optical frequencies at Γ are without the shift of the longitudinal modes.", "The sums over the modes are given whether or not the crystal survives to each temperature, and leave out anharmonicity, thermal expansion and the spins' part.", "An instability between the calculated wavevectors could be missed, as could a weak one to a uniform strain.", "The Debye temperature is that of a Debye spectrum with the same mean frequency, and can lie far from the usual one, which rests on the sound waves.", "The dispersion's lines are in the reciprocal axes of the conventional cell, and run from Γ up to the wave that doubles the primitive cell. A point with * is interpolated, which is least sure for the lowest branches, and can make a real mode imaginary. At ζ = 0 the longitudinal modes have their shift for that direction.", "Wavevectors q are in the reciprocal axes of the conventional cell.", "The remaining notes are on the crystal's structure and ground state.", "r²SCAN can choose the wrong magnetic order, or give one to a crystal that really has none."], "caution": "Some of these results are doubtful; see the notes after them.", "values": {"has_imaginary_modes": null, "highest_frequency_cm-1": 518, "optical_frequencies_at_gamma_cm-1": [31, 43, 48, 55, 55, 56, 61, 66, 67, 71, 74, 80, 84, 87, 90, 91, 98, 109, 115, 116, 124, 129, 131, 135, 138, 145, 147, 159, 168, 175, 184, 192, 193, 203, 216, 220, 220, 230, 232, 238, 252, 252, 252, 265, 269, 298, 326, 326, 346, 347, 350, 403, 422, 484, 497, 504, 504], "highest_longitudinal_frequency_at_gamma_cm-1": 518, "frequencies_at_zone_boundary_cm-1": {"q = (1/2, 0, 0)": [9, 35, 41, 46, 46, 47, 47, 54, 54, 58, 59, 67, 76, 78, 85, 87, 97, 101, 104, 107, 109, 114, 117, 122, 122, 129, 133, 135, 147, 154, 156, 159, 185, 187, 192, 196, 198, 210, 216, 218, 231, 238, 241, 243, 248, 255, 261, 268, 319, 320, 338, 340, 349, 351, 416, 421, 481, 486, 512, 514], "q = (0, 0, 1/2)": [22, 22, 26, 26, 42, 42, 59, 59, 61, 61, 64, 64, 72, 72, 82, 82, 93, 93, 98, 98, 107, 107, 117, 117, 137, 137, 147, 147, 155, 155, 159, 159, 178, 178, 188, 188, 208, 208, 225, 225, 228, 228, 249, 249, 252, 252, 265, 265, 317, 317, 335, 335, 351, 351, 416, 416, 500, 500, 507, 507], "q = (0, 1/2, 1/2)": [22, 22, 30, 30, 41, 41, 53, 53, 59, 59, 77, 77, 78, 78, 89, 89, 103, 103, 104, 104, 117, 117, 118, 118, 124, 124, 125, 125, 151, 151, 162, 162, 184, 184, 188, 188, 209, 209, 224, 224, 228, 228, 243, 243, 248, 248, 265, 265, 315, 315, 337, 337, 352, 352, 420, 420, 484, 484, 510, 510], "q = (0, 1/2, 0)": [28, 28, 35, 35, 46, 46, 54, 54, 60, 60, 71, 71, 74, 74, 85, 85, 101, 101, 104, 104, 111, 111, 116, 116, 127, 127, 134, 134, 150, 150, 156, 156, 180, 180, 192, 192, 212, 212, 221, 221, 230, 230, 240, 240, 249, 249, 267, 267, 305, 305, 349, 349, 351, 351, 417, 417, 490, 490, 504, 504], "q = (1/2, 0, 1/2)": [28, 28, 37, 37, 45, 45, 53, 53, 58, 58, 68, 68, 72, 72, 82, 82, 89, 89, 109, 109, 117, 117, 124, 124, 127, 127, 134, 134, 139, 139, 157, 157, 187, 187, 192, 192, 209, 209, 223, 223, 228, 228, 235, 235, 256, 256, 269, 269, 316, 316, 340, 340, 349, 349, 416, 416, 490, 490, 509, 509], "q = (1/2, 1/2, 0)": [32, 32, 39, 39, 45, 45, 46, 46, 54, 54, 57, 57, 74, 74, 78, 78, 98, 98, 104, 104, 109, 109, 122, 122, 132, 132, 144, 144, 146, 146, 164, 164, 175, 175, 198, 198, 206, 206, 223, 223, 234, 234, 241, 241, 255, 255, 262, 262, 306, 306, 344, 344, 353, 353, 405, 405, 490, 490, 508, 508], "q = (1/2, 1/2, 1/2)": [34, 34, 41, 41, 43, 43, 51, 51, 55, 55, 57, 57, 77, 77, 83, 83, 85, 85, 98, 98, 108, 108, 121, 121, 139, 139, 144, 144, 146, 146, 166, 166, 167, 167, 199, 199, 208, 208, 223, 223, 234, 234, 236, 236, 252, 252, 268, 268, 307, 307, 346, 346, 351, 351, 402, 402, 488, 488, 510, 510]}, "dispersion_cm-1": {"(ζ, 0, 0)": {"ζ = 0": [0, 0, 0, 31, 43, 48, 55, 55, 56, 61, 66, 67, 71, 74, 83, 84, 87, 90, 91, 98, 109, 116, 116, 124, 129, 135, 138, 141, 145, 153, 159, 169, 175, 184, 192, 194, 203, 216, 220, 220, 231, 232, 238, 251, 252, 264, 265, 269, 298, 326, 326, 346, 350, 358, 403, 422, 484, 497, 504, 518], "ζ = 1/4*": [20, 23, 33, 38, 46, 47, 54, 56, 57, 64, 65, 66, 71, 72, 79, 85, 86, 93, 94, 98, 106, 119, 120, 121, 130, 134, 139, 142, 151, 151, 158, 160, 175, 190, 191, 193, 201, 214, 218, 218, 234, 238, 238, 240, 255, 259, 262, 268, 308, 328, 333, 335, 355, 355, 408, 422, 483, 493, 508, 515], "ζ = 1/2": [9, 35, 41, 46, 46, 47, 47, 54, 54, 58, 59, 67, 76, 78, 85, 87, 97, 101, 104, 107, 109, 114, 117, 122, 122, 129, 133, 135, 147, 154, 156, 159, 185, 187, 192, 196, 198, 210, 216, 218, 231, 238, 241, 243, 248, 255, 261, 268, 319, 320, 338, 340, 349, 351, 416, 421, 481, 486, 512, 514]}, "(0, ζ, 0)": {"ζ = 0": [0, 0, 0, 31, 43, 48, 55, 55, 56, 63, 66, 67, 71, 74, 80, 84, 88, 90, 91, 98, 109, 115, 116, 125, 129, 131, 135, 139, 146, 147, 162, 168, 175, 184, 192, 193, 203, 217, 220, 220, 230, 234, 238, 251, 252, 254, 266, 269, 298, 326, 326, 346, 347, 368, 403, 422, 484, 497, 504, 511], "ζ = 1/4*": [17, 19, 29, 40, 48, 50, 53, 57, 58, 64, 64, 64, 72, 76, 77, 84, 87, 92, 98, 100, 112, 112, 117, 125, 129, 135, 136, 141, 144, 147, 157, 161, 174, 182, 192, 195, 205, 215, 219, 226, 227, 233, 235, 247, 251, 252, 266, 269, 298, 325, 335, 335, 356, 363, 407, 421, 486, 495, 503, 508], "ζ = 1/2": [28, 28, 35, 35, 46, 46, 54, 54, 60, 60, 71, 71, 74, 74, 85, 85, 101, 101, 104, 104, 111, 111, 116, 116, 127, 127, 134, 134, 150, 150, 156, 156, 180, 180, 192, 192, 212, 212, 221, 221, 230, 230, 240, 240, 249, 249, 267, 267, 305, 305, 349, 349, 351, 351, 417, 417, 490, 490, 504, 504]}, "(0, 0, ζ)": {"ζ = 0": [0, 0, 0, 31, 43, 49, 55, 55, 56, 61, 66, 67, 71, 76, 82, 84, 87, 90, 91, 98, 109, 116, 124, 126, 129, 135, 138, 139, 145, 148, 159, 169, 175, 184, 192, 194, 203, 216, 220, 220, 232, 232, 241, 251, 252, 252, 265, 269, 298, 326, 326, 346, 350, 350, 403, 422, 497, 499, 504, 513], "ζ = 1/4*": [11, 13, 29, 33, 37, 41, 51, 57, 61, 64, 66, 68, 72, 74, 81, 86, 90, 91, 93, 99, 108, 111, 114, 126, 134, 137, 141, 145, 148, 151, 158, 166, 177, 182, 190, 191, 204, 212, 222, 223, 230, 231, 244, 251, 252, 253, 264, 268, 304, 324, 328, 343, 350, 350, 407, 421, 499, 499, 504, 511], "ζ = 1/2": [22, 22, 26, 26, 42, 42, 59, 59, 61, 61, 64, 64, 72, 72, 82, 82, 93, 93, 98, 98, 107, 107, 117, 117, 137, 137, 147, 147, 155, 155, 159, 159, 178, 178, 188, 188, 208, 208, 225, 225, 228, 228, 249, 249, 252, 252, 265, 265, 317, 317, 335, 335, 351, 351, 416, 416, 500, 500, 507, 507]}}, "density_of_states": {"bin_width_cm-1": 40, "percent_of_modes": [6, 18, 14, 14, 8, 12, 8, 3, 7, 0, 3, 0, 7]}, "mean_frequency_cm-1": 188, "mean_frequency_by_element_cm-1": {"Ag": 84, "Pd": 212, "F": 237}, "debye_temperature_of_the_mean_frequency_K": 361, "widest_gap_cm-1": 59, "branch_groups": [{"branches": 48, "range_cm-1": [0, 269], "kinetic_energy_percent": {"F": 53, "Ag": 37}}, {"branches": 6, "range_cm-1": [298, 368], "kinetic_energy_percent": {"F": 92}}, {"branches": 2, "range_cm-1": [402, 422], "kinetic_energy_percent": {"F": 100}}, {"branches": 4, "range_cm-1": [481, 518], "kinetic_energy_percent": {"F": 72, "Pd": 28}}], "zero_point_energy_meV_per_atom": 35.0, "vibrational_free_energy_meV_per_atom": {"50 K": 34, "100 K": 29, "200 K": 7, "298 K": -24, "600 K": -163, "1000 K": -406}, "vibrational_entropy_J_per_K_mol_atoms": {"50 K": 5.9, "100 K": 13.9, "200 K": 26.5, "298 K": 35.2, "600 K": 51.8, "1000 K": 64.3}, "isochoric_heat_capacity_J_per_K_mol_atoms": {"50 K": 8.4, "100 K": 15.0, "200 K": 20.7, "298 K": 22.8, "600 K": 24.3, "1000 K": 24.7}, "isochoric_specific_heat_at_298_K_J_per_g_K": 0.418, "mean_on_site_force_constant_N_per_m": {"Ag": 60, "Pd": 439, "F": 79}, "rms_displacement_along_one_axis_at_298_K_Å": null, "rms_displacement_along_one_axis_at_0_K_Å": null, "rms_displacement_by_axis_at_298_K_Å": null}, "structure": {"cell": {"a": 5.717, "b": 6.164, "c": 9.746, "beta": 122.86}, "sites": [["Ag", "2a", 0, 0, 0], ["Ag", "4e", 0.214, 0.0645, 0.7463], ["Pd", "2d", 0.5, 0, 0.5], ["F", "4e", 0.1779, 0.1734, 0.4615], ["F", "4e", 0.227, 0.7155, 0.412], ["F", "4e", 0.4027, 0.0669, 0.275]], "relaxed_in": "r²SCAN", "starting_structure": "a calculated one from the Alexandria database"}, "ground_state": {"method": "r²SCAN", "program": "dft", "energy_above_hull_meV_per_atom": 7, "magnetic_order": "ferromagnetic"}, "notes_on_the_results": {"notes": ["Those differ slightly, which adds to the error of any difference between the runs, and can by itself fail a check.", "The mode of 9 cm⁻¹ at q = (1/2, 0, 0) is within the calculation's noise of zero, and so might be imaginary.", "The zone's boundary is listed only where a wave doubles the cell. The softest mode there has 70% of its kinetic energy on Ag and 30% on F.", "A mode at Γ or on the zone's boundary is too soft, beside the calculation's noise, to be sure of its frequency or that it's real, so the displacements are unsettled and may be far off, and the sums at 50 to 200 K are less sure than the rest.", "The forces are those of its calculated ferromagnetic order at 0 K.", "The remaining notes are on the crystal's structure and ground state.", "Without a U, the gap in r²SCAN of a compound with moments on an open d shell can be several times too narrow."]}, "run_times": {"this_property": ["r²SCAN single point, 146 runs (spin-polarised): from 42 s (20 atoms, 192 k-points) to 8.4 min (40 atoms, 96 k-points) on 16 vCPUs, summing to 6.9 h.", "PBEsol+U single point, 7 runs (20 atoms, spin-polarised): from 15 s (24 k-points, light settings) to 31 s (36 k-points) on 4 vCPUs (Intel Xeon), summing to 2.2 min.", "PBEsol+U single point, 2 runs (20 atoms, spin-polarised): 27 s (140 k-points) and 30 s (192 k-points) on 16 vCPUs (Intel Xeon).", "PBEsol+U search for the lowest filling of the orbitals, 2 runs (20 atoms, 12 k-points, spin-polarised, light settings): 13 s to 1.8 min each on 4 vCPUs (Intel Xeon).", "PBEsol+U relaxation (20 atoms, 72 k-points, spin-polarised, 7 steps): 30 s on 16 vCPUs (Intel Xeon).", "PBEsol+U single point (20 atoms, 24 k-points, spin-polarised, light settings): 18 s on 4 vCPUs (Intel Xeon).", "PBEsol+U single point with band energies, 2 runs (20 atoms, 140 k-points, spin-polarised): 31 s (bands at 48 k-points) and 91 s (bands at 149 k-points) on 16 vCPUs (Intel Xeon).", "PBEsol+U DFPT permittivity and Born charges with their ground state (20 atoms, 140 k-points, further k-points of its own for the field's response, spin-polarised): 2.9 min on 16 vCPUs (Intel Xeon).", "phonopy, phonon spectrum and thermal properties from given force constants (20 atoms): 16 s on 4 vCPUs (Intel Xeon).", "phonopy, phonon density of states from given force constants (20 atoms): 4 s on 4 vCPUs (Intel Xeon).", "phonopy, phonon dispersion from given force constants (20 atoms): 1 s on 4 vCPUs (AMD EPYC).", "Together these used 113 vCPU-hours."]}}